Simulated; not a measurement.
{"formula": "RuO2", "space_group": "Pa-3", "property": "relaxed structure and ground state", "method": {"name": "r²SCAN+D3", "program": "dft", "in_general": "The crystal is relaxed with density functional theory in a plane-wave PAW code, using r²SCAN+D3, with spin. That is r²SCAN, a meta-GGA functional, with the D3(BJ) correction for dispersion forces. DFT starts from a learned potential's guess (PET-MAD or PET-OMat) where that lies near the starting structure, and from the starting structure too where the guess goes far. A few collinear magnetic orders are tried wherever a moment survives, and the relaxation keeps the starting symmetry unless such an order lowers it. All this is at 0 K, for perfectly ordered crystals, without zero-point energy, spin–orbit coupling or a Hubbard U. D3 adds an attraction between pairs of atoms, whose strength goes by their elements and their numbers of neighbours. It is used with Becke–Johnson damping and without its three-body term. D4 has one, but its pair terms differ too, since they depend on charges and have other fitted numbers. In the binding between layers, chains or molecules, that difference outweighed the triples in about half of 38 crystals that we compared. For some elements the pairs' strength can change abruptly with the number of neighbours, which put steps of up to 75 meV per atom in the energies of their measured crystals as we scaled the cells. Such steps turned up with Cr, Mn, Fe, Co, Ni, Ge, Mo, Tc, Ru, Pd, In, Sn, W, Re, Tl and Pb, though seldom with some of them.", "caveats": ["The ground state's runs didn't search the filling of the open d or f shell, so a state of lower energy, perhaps with a gap, may have been missed."]}, "notes": ["The dispersion term of r²SCAN+D3 can change abruptly with an atom's number of neighbours. As we scaled measured crystals' cells, this put steps of up to 7 meV per atom in the energies of some with Ru. We didn't check this crystal or its elements' references for such a step. One could make its cell and energy wrong."], "structure": {"cell": {"a": 4.836}, "sites": [["Ru", "4a", 0, 0, 0], ["O", "8c", 0.3506, 0.3506, 0.3506]], "relaxed_in": "r²SCAN+D3", "starting_structure": "a calculated one from the Materials Project", "before_relaxation": {"space_group": "Pa-3", "cell": {"a": 4.842}, "sites": [["Ru", "4a", 0, 0, 0], ["O", "8c", 0.3509, 0.3509, 0.3509]]}}, "values": {"volume_Å3_per_atom": 9.43, "density_g_per_cm3": 7.81, "formation_energy_eV_per_atom": -1.135, "band_gap_eV": 0.0, "magnetic_order": "antiferromagnetic", "net_spin_moment_μB_per_formula_unit": 0.0, "largest_atomic_spin_moment_μB": 0.52}, "notes_on_the_results": {"notes": ["Relaxed RuO₂: space group Pa-3, 12 atoms in the primitive cell, 9.43 Å³ per atom, 7.81 g/cm³", "Neighbours: Ru has 6 O at 1.98 Å [RuO₆ octahedron, angles 82 to 98°]. O has 3 Ru at 1.98 Å. The shortest Ru–Ru distance is 3.42 Å.", "Formation energy: −1.135 eV per atom, from hcp Ru (space group P6_3/mmc) and O₂ molecules.", "Magnetism: undecided, since the lowest states are too close to rank with confidence. The results here are for one of them, which is antiferromagnetic, with no net moment. Spins are opposed in 2/3 of the Ru–Ru pairs at 3.42 Å and in none at 4.84 Å. The spins form alternating (100) layers, 2.4 Å apart. The moments within atomic spheres, whose radii are about 0.4 of each atom's shortest bond and so grow with it, are Ru ±0.52 μB.", "This is the lowest state found from eight collinear starts. On the structure relaxed from parallel spins, rougher runs with fewer k-points give the states these energies in meV per Ru, by the share of Ru–Ru pairs that are opposed: this order (2/3 at 3.41 Å), −0.4; no moments, 0. With the full k-points, and relaxed only where that promised a gain, this state lies 3.1 meV per Ru below the state whose large Ru spins are parallel.", "Band gap (r²SCAN+D3): none, so it is a metal. The density of states at the Fermi level, averaged over about 0.1 eV, is 0.41 per eV per atom."]}, "run_times": {"this_calculation": ["r²SCAN+D3 single point, 6 runs (12 atoms): from 3 s (250 k-points, light settings) to 61 s (250 k-points, spin-polarised, light settings) on 4 vCPUs, summing to 1.8 min.", "r²SCAN+D3 single point, 7 runs (spin-polarised): from 19 s (12 atoms, 250 k-points, light settings) to 76 s (24 atoms, 128 k-points, light settings) on 16 vCPUs, summing to 3.9 min.", "r²SCAN+D3 relaxation, 2 runs (12 atoms, 432 k-points): 9 s (4 steps) and 79 s (spin-polarised, 5 steps) on 16 vCPUs.", "r²SCAN+D3 single point with band energies (12 atoms, 700 k-points, bands at 534 k-points, spin-polarised): 80 s on 16 vCPUs (AMD EPYC).", "s-dftd3, D3 dispersion energies at several volumes (12 atoms): 2 s on 4 vCPUs (AMD EPYC).", "Together these used 1.9 vCPU-hours."]}}